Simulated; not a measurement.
{"formula": "Mg2(SeO3)F2", "space_group": "Pnma", "property": "electric field gradients and quadrupole couplings", "method": {"name": "r²SCAN", "program": "dft", "known_error": "In our tests on 74 crystals, 83 quadrupole couplings of various elements lay typically 10% from the measured ones, and within 25% four times in five, though small ones can be far off."}, "notes": ["The gradients are for atoms at rest. Vzz is the tensor's principal value of largest size. A coupling is the size of eQVzz/h, for the isotope's tabulated quadrupole moment Q (Stone, IAEA, INDC(NDS)-0833, 2021). A site's number counts its element's sites in the structure's order.", "The remaining notes are on the crystal's structure and ground state.", "The gap in r²SCAN is typically 20 to 30% too narrow, by our tests."], "values": {"sites": {"Mg": {"Vzz_1e21_V_per_m2": 0.23, "asymmetry": 0.22, "Vzz_axis": "at 27° to its shortest bond (to F)", "isotope": "25Mg", "quadrupole_coupling_size_MHz": 1.09, "highest_NQR_line_MHz": 0.324}, "Se": {"Vzz_1e21_V_per_m2": -37.9, "asymmetry": 0.0}, "O1": {"Vzz_1e21_V_per_m2": 13.5, "asymmetry": 0.4, "isotope": "17O", "quadrupole_coupling_size_MHz": 8.34, "highest_NQR_line_MHz": 2.43}, "O2": {"Vzz_1e21_V_per_m2": 13.8, "asymmetry": 0.09, "isotope": "17O", "quadrupole_coupling_size_MHz": 8.54, "highest_NQR_line_MHz": 2.56}, "F": {"Vzz_1e21_V_per_m2": -3.73, "asymmetry": 0.41}}}, "structure": {"cell": {"a": 7.156, "b": 10.107, "c": 5.193}, "sites": [["Mg", "8d", 0.0938, 0.0629, 0.2469], ["Se", "4c", 0.3193, 0.25, 0.8477], ["O", "4c", 0.163, 0.25, 0.1027], ["O", "8d", 0.0407, 0.621, 0.4273], ["F", "8d", 0.159, 0.5417, 0.9251]], "relaxed_in": "r²SCAN", "starting_structure": "a guess, made by putting other elements into another crystal's structure, and relaxing or resizing it with learned potentials"}, "ground_state": {"method": "r²SCAN", "program": "dft", "energy_above_hull_meV_per_atom": 0, "magnetic_order": "none"}, "run_times": {"this_property": ["r²SCAN single point with electric field gradients (32 atoms, 108 k-points): 11 s on 16 vCPUs (AMD EPYC)."]}}